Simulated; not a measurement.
{"formula": "BaSnTe2", "space_group": "P4/mmm", "property": "refractive index and optical absorption", "method": {"name": "r²SCAN+rVV10 by independent particles, moved to HSE06's gap, without excitons, local fields, phonons or spin–orbit coupling", "program": "dft", "known_error": "In our tests on 54 crystals with direct gaps over 1.2 eV, it missed the refractive index measured below the gap by 3% on average, while Abbe numbers were about a quarter too high, and absorption near the edge was often only half the measured."}, "notes": ["The remaining notes are on the crystal's structure and ground state.", "Without spin–orbit coupling, a narrow gap in r²SCAN+rVV10 of a compound of Sb, Te, Hg or Tl can be too wide as well as too narrow.", "With spin–orbit coupling a gap in r²SCAN+rVV10 is usually too narrow, so it needn't be nearer the real one than the gap without."], "caution": "Some of these results are doubtful; see the notes after them.", "values": {"refractive_index_at_long_wavelengths": 3.96, "electronic_permittivity": 15.7, "refractive_index_at_589_nm": 3.95, "refractive_index_at_589_nm_by_polarisation": {"across c": 4.12, "along c": 3.59}, "birefringence_at_long_wavelengths": 0.152, "birefringence_at_589_nm": 0.529, "abbe_number": null, "onset_of_direct_absorption_at_1_per_μm_eV": 1.1, "onset_above_band_gap_eV": 0.13, "onset_of_direct_absorption_at_10_per_μm_eV": 1.44, "direct_absorption_at_589_nm_per_μm": 89, "efficiency_of_an_ideal_solar_cell_0.5_μm_thick_by_direct_absorption_percent": 28.0}, "structure": {"cell": {"a": 4.753, "c": 6.727}, "sites": [["Ba", "1a", 0, 0, 0], ["Sn", "1d", 0.5, 0.5, 0.5], ["Te", "1b", 0, 0, 0.5], ["Te", "1c", 0.5, 0.5, 0]], "relaxed_in": "r²SCAN+rVV10", "starting_structure": "a calculated one from the Open Quantum Materials Database"}, "ground_state": {"method": "r²SCAN+rVV10", "program": "dft", "energy_above_hull_meV_per_atom": 97, "magnetic_order": "none"}, "notes_on_the_results": {"notes": ["Every transition is moved up by 0.19 eV, which makes the least direct gap 0.97 eV, as in HSE06. That is also its band gap.", "The transition across r²SCAN+rVV10's least direct gap, at R, is allowed: its Kane energy 2|p|²/m is 1.68 eV, as a mean over polarisations (2.5 across c and 0.00 along c). Another strong transition lies only 0.10 eV higher, and isn't counted.", "The polarisations' onsets lie close together: their spread, from where one reaches 1 per μm to where all do, is 0.01 eV.", "Up to 8 eV, the mean ε₂, smoothed by 0.1 eV, has peaks of 36 at 1.9 eV and 7.3 at 6.1 eV.", "Light of 589 nm lies above the direct gap, so the index there is the real part of a complex one, which we haven't tested and which can change fast with the wavelength. The mean index doesn't rise from 656 nm to 486, where it is 5.89 and 2.31, so it has no Abbe number.", "Sunlight (AM1.5G) offers 49.9 mA/cm² above the band gap of 0.97 eV, of which a film 500 nm thick on a mirror, with no reflection at its front, absorbs 44.9. With only the radiative loss of a perfect absorber with that gap, a film's efficiency would be 28.0%.", "Spin–orbit coupling, which is left out, narrows the least direct gap by 0.23 eV, and may move the onsets by as much.", "The onsets share the error of HSE06's gap. In our tests on 27 semiconductors to which it gave under 1 eV, HSE06 missed the measured gap by 0.2 eV on average.", "The remaining notes are on the crystal's structure and ground state.", "Another structure of this formula, one built by analogy with a form of BaSnS₂, in space group P2_1/c, lies 72 meV per atom below the crystal."]}, "run_times": {"this_property": ["HSE06 single point with band energies (4 atoms, 108 k-points, bands at 3 k-points): 12 s on 16 vCPUs (AMD EPYC).", "r²SCAN+rVV10 single point with independent-particle optics (4 atoms, 216 k-points, 60 bands, k·p interpolation between the k-points): 50 s on 4 vCPUs (Intel Xeon).", "r²SCAN+rVV10 single point with independent-particle optics (4 atoms, 216 k-points, 1 k-point for the optics, 13 empty bands): 20 s on 4 vCPUs (Intel Xeon).", "Together these used 7.9 vCPU-minutes."]}}